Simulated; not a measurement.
{"formula": "Te", "space_group": "P3_121", "property": "point defect", "of": {"defect": "interstitial H"}, "method": {"name": "r²SCAN+rVV10 supercell at one k-point, searched from several starting structures in PBEsol, corrected for its size, and set against HSE06's band edges, with the energies of the states that are stable or nearly so from a larger supercell of 117 atoms", "program": "VASP 6.6.1, with our DFT code for the band edges and the permittivity, and pydefect 0.10.1 for the correction", "known_error": "Hydrogen's levels were 0.07 eV from measured ones on average in eight semiconductors; formation energies were 0.5 eV off for Schottky and Frenkel pairs, nearly all in halides, and a like calculation of neutral oxygen vacancies was 0.8 eV off; those tests had no larger supercell."}, "notes": ["H₂ is taken as no richer than at 1000 K and 1 bar, and all else is at 0 K.", "Only the nearest neighbours are listed, so longer bonds may be left out.", "The remaining notes are on the crystal's structure and ground state.", "The ground state's two gaps alone don't show whether spin–orbit coupling has inverted the bands.", "With spin–orbit coupling a gap in r²SCAN+rVV10 is usually too narrow, unless the bands are inverted, so it needn't be nearer the real one than the gap without."], "caution": "Some of these results are doubtful; see the notes after them.", "values": {"host_band_gap_eV": 0.6, "stable_charges": [1, -1], "further_charges_may_be_stable": true, "transition_levels": [{"charges": "+1/-1", "above_valence_band_eV": 0.47, "below_conduction_band_eV": 0.13}], "formation_energy_with_fermi_level_at_valence_band_top_eV": {"+1": 1.33, "0": 1.8, "-1": 2.27}, "formation_energy_with_fermi_level_in_mid_gap_eV": 1.63, "growth_for_these_energies": {"favours_the_defect": "most", "chemical_potentials_from_elements_at_0_K_eV": {"H": -0.71}, "in_equilibrium_with": ["H₂ gas at 1000 K and 1 bar"]}}, "structure": {"cell": {"a": 4.466, "c": 5.949}, "sites": [["Te", "3a", 0.2649, 0, "1/3"]], "relaxed_in": "r²SCAN+rVV10", "starting_structure": "a measured one from the Crystallography Open Database"}, "ground_state": {"method": "r²SCAN+rVV10", "program": "our DFT code", "energy_above_hull_meV_per_atom": 0, "magnetic_order": "none"}, "notes_on_the_results": {"notes": ["Charges from +1 to −1 were calculated, in a supercell of 54 atoms whose images lie 13.4 Å apart. There, at one mean-value k-point, away from Γ, VASP relaxed eleven defect structures with PBEsol, and then, with r²SCAN+rVV10, the best at each charge that the defect held. A relaxation stops, often at its first step in the second functional, once it is predicted to gain under 4 meV more in the first or 8 meV in the second, and that gain is counted. One that runs out of steps may have up to 50 meV left. The size correction (after Kumagai and Oba) uses a static permittivity of 38 to 54 by axis. Across a direct gap of only 0.34 eV that permittivity may be too large, and so the correction too small.", "Aligned by the mean electrostatic potential, HSE06's valence-band top lies 0.18 eV below r²SCAN+rVV10's, and its conduction-band bottom 0.15 eV above r²SCAN+rVV10's, whose gap is 0.28 eV with the supercell's settings. These values leave out spin–orbit coupling, which narrows the ground state's gap by 0.18 eV. Unless it is said below, a deep level stays put while those edges move, so its depth changes by that edge's shift.", "With r²SCAN+rVV10, VASP also relaxed the states that are stable or nearly so in a larger supercell, of 117 atoms whose images lie 17.2 Å apart, and corrected them likewise. That changed their energies by +0.02 eV at +1, +0.01 eV at 0 and +0.11 eV at −1. The results include those changes, while the structures and any other state's energy are the first cell's. Counting from the valence-band top, the first cell alone gave (+1/−1) at 0.43 eV.", "The level (+1/−1) takes more than one electron at once, but there the charge 0 lies 0.00 eV higher, so near that a negative U isn't shown.", "At a charge of +1, it has 1 Te at 1.75 Å. At a charge of −1, it has 2 Te at 1.89 to 1.93 Å.", "The remaining notes are on the crystal's structure and ground state.", "Learned potentials relaxed some other structures of this formula and put them higher, and DFT didn't calculate them, so one may still be lower.", "In r²SCAN+rVV10, a gap as narrow as this crystal's is often half the real one, or less."]}, "run_times": {"this_property": ["Our DFT code, r²SCAN single point, 2 runs (3 atoms): 4 s (100 k-points) and 4 s (525 k-points) on 4 vCPUs.", "Our DFT code, r²SCAN single point with band energies, 5 runs (3 atoms): from 6 s (288 k-points, bands at 14 k-points) to 12 s (288 k-points, bands at 132 k-points) on 4 vCPUs, summing to 43 s.", "Our DFT code, HSE06 single point with band energies (3 atoms, 144 k-points, bands at 3 k-points): 27 s on 16 vCPUs (AMD EPYC).", "Our DFT code, r²SCAN DFPT Γ-point phonons, permittivity and Born charges with their ground state (3 atoms, 525 k-points, 972-point k-mesh for the density and further k-points of its own for the field's response): 2.9 min on 4 vCPUs (Intel Xeon Platinum 8259CL).", "pydefect, finite-size charge corrections, 13 runs: 2 to 4 s each on 4 vCPUs (AMD EPYC), summing to 38 s.", "Its runs, timed or not, include those on the perfect crystal, and any on an element, but not those behind its hull of competing phases."]}}